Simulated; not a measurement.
{"formula": "PaHI2", "space_group": "P6_3/mmc", "property": "magnetic ground state among collinear orders", "method": {"name": "r²SCAN+rVV10", "program": "dft", "known_error": "On compounds of Ce, Yb and the actinides in our tests, it told rightly whether a magnet has a net moment or is an antiferromagnet in 29 of 41, and gave moments to 30 of 43 that have no magnetic order. Its competing phases and elements may have used any of our builds. Put on one zero, their energies agreed within 0.13 meV per atom in nine of ten, but about one magnetic run in fifty ended in another state."}, "notes": ["The moments are spins alone, and a site's is that within a sphere whose radius is about 0.4 of its atom's shortest bond.", "The values with spin–orbit coupling rest on a further run, with no atom moved and the spins started along c. All the others leave it out.", "Few compounds of Pa have been made, so a missing competing phase is likelier than usual.", "A partly filled 5f shell has several states in r²SCAN, and a calculation can end in one that is up to 0.1 eV per atom above the lowest, with another gap and another ranking of the magnetic orders. In our tests, r²SCAN's volumes for metals with moments on uranium, plutonium or americium ran from 6% too small to 15% too large.", "DFT can miss strong correlation in the 5f bands of protactinium, so the real states at the Fermi level may be quite different.", "Without a U, r²SCAN+rVV10 can turn an insulating oxide or halide with moments into a metal.", "r²SCAN+rVV10 can give a metal moments that are too large, or that the real one lacks, and can choose the wrong order."], "caution": "Some of these results are doubtful; see the notes after them.", "structure": {"cell": {"a": 3.985, "c": 15.889}, "sites": [["Pa", "2b", 0, 0, 0.25], ["H", "2c", "1/3", "2/3", 0.25], ["I", "4f", "1/3", "2/3", 0.6094]], "relaxed_in": "r²SCAN+rVV10", "starting_structure": "a calculated one from the Alexandria database"}, "values": {"magnetic_order": "antiferromagnetic", "kind_of_order_is_decided_in_this_method": false, "net_moment_μB_per_formula_unit": 0.0, "site_moments_μB": {"Pa": [1.19, -1.19]}, "with_spin_orbit": {"sizes_of_spin_moments_μB": {"Pa": 1.1}}, "without_it_on_the_same_k_points": {"sizes_of_spin_moments_μB": {"Pa": 1.19}}, "list_of_orders": [{"order": "the ground state's order (spins opposed in none of the Pa–Pa pairs at 3.99 Å and all at 7.94 Å)", "energy_meV_per_magnetic_atom": -0.3}, {"order": "spins opposed in none of the Pa–Pa pairs at 3.99 Å and half at 7.94 Å", "energy_meV_per_magnetic_atom": -0.1}, {"order": "parallel spins", "energy_meV_per_magnetic_atom": 0}, {"order": "spins opposed in 1/3 of the Pa–Pa pairs at 3.99 Å and half at 7.94 Å", "energy_meV_per_magnetic_atom": 97}]}, "ground_state": {"method": "r²SCAN+rVV10", "program": "dft", "energy_above_hull_meV_per_atom": 0}, "notes_on_the_results": {"notes": ["By their coarse meshes of k-points, the list's energies can be several meV off.", "The moments on protactinium are the spins alone, without the orbital moment, which opposes the spin and is usually as large or larger. The real moments on protactinium, and their order, may be quite different, and in many such metals they vanish.", "The magnetic order is undecided, since the lowest states are too close to rank with confidence. One of them has a net moment of 2.0 μB per formula unit, and the values are for another. Spins are parallel out to 6.90 Å, and opposed in all of the Pa–Pa pairs at 7.94 Å and in none at 7.97 Å. The spins form alternating (001) layers, 7.9 Å apart.", "This is the lowest state found from nine collinear starts. The list's distances and energies, per Pa, are from rougher runs with fewer k-points, on the structure relaxed from parallel spins. With the two compared states relaxed and with the full k-points, this state lies 0.3 meV per Pa below parallel spins. The list leaves out further states, from +163 up."]}}